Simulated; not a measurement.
{"formula": "PbVO2(PO4)", "space_group": "P2_1/c", "property": "relaxed structure and formation energy", "method": {"name": "r²SCAN", "program": "dft", "known_error": "On oxides and halides in our tests, it missed measured formation enthalpies by 0.07 eV per atom and volumes by 1% on average. Its competing phases and elements may have used any of our builds. Put on one zero, their energies agreed within 0.13 meV per atom in nine of ten, but about one magnetic run in fifty ended in another state."}, "notes": ["A learned potential took the relaxation's first steps, and DFT finished it. No distortion of lower symmetry was looked for, except any that an order of spins or orbitals brings, so the crystal may be unstable against one.", "The values with spin–orbit coupling rest on a further run, with no atom moved. All the others leave it out. In our tests on four compounds of Pb, formation energies lay 0.12 eV per atom below measured enthalpies on average without the coupling, and 0.03 below with it.", "The hull is built from a list of measured and predicted phases of these elements, in the same method. Most of those were relaxed by a learned potential and then loosely by DFT, which in a few left the potential's cell as it was.", "In our tests the cohesive energies of 22 transition metals missed by 0.4 eV per atom on average, and a compound carries its elements' errors in proportion.", "Without spin–orbit coupling, which lowers free atoms of Tl, Pb, Bi and Po, the cohesive energy is too high.", "A label such as O1 counts that element's sites, in the structure's order.", "The formation energy is relative to fcc Pb, bcc V, black P (measured enthalpies usually start from red P or else from white P, which lies higher) and O₂ molecules.", "In our tests on thirteen oxides of pentavalent V, the gap in r²SCAN was from 13% narrower than the measured one to 30% wider, and more often wider."], "values": {"formation_energy_eV_per_atom": -2.287, "energy_above_hull_meV_per_atom": 0, "cohesive_energy_eV_per_atom": 5.39, "band_gap_eV": 2.59, "gap_is_direct": false, "least_direct_gap_eV": 2.6, "density_g_per_cm3": 5.49, "volume_Å3_per_atom": 12.95, "magnetic_order": "none", "formation_energy_with_spin_orbit_eV_per_atom": -2.245, "band_gap_with_spin_orbit_eV": 2.57, "least_direct_gap_with_spin_orbit_eV": 2.57, "dimensions_of_bonding": 3, "is_polar": false, "nearest_neighbours_Å": {"P–O": 1.53, "V–O": 1.63, "Pb–O": 2.39}, "neighbours": {"Pb": "8 O at 2.39 to 2.98 Å [1 more O at 3.37 Å]", "V": "6 O (2 at 1.63 to 1.68 and 4 at 1.95 to 2.16 Å, the nearest two 108° apart) [VO₆ octahedron, uneven bonds, angles 77 to 108°]", "P": "4 O (1 at 1.53, 1 at 1.54 and 2 at 1.56 Å)", "O1": "1 V at 1.63 Å and 2 Pb at 2.53 and 2.98 Å", "O2": "1 P at 1.53 Å and 2 Pb at 2.39 and 2.59 Å", "O3, O5 and O6": "1 P at 1.54 to 1.56 Å, 1 V at 1.95 to 2.13 Å (P–O–V 118 to 129°) and 1 Pb at 2.66 to 2.86 Å", "O4": "2 V at 1.68 and 2.16 Å (97° apart) and 1 Pb at 2.62 Å"}, "shortest_distances_of_other_pairs_Å": {"V–V": 2.89, "Pb–V": 3.71}, "lowest_mixture_of_other_formulas": [{"formula": "VO(PO4)", "space_group": "P4/n", "share_of_atoms": 0.389, "formation_energy_eV_per_atom": -2.433, "structure_is_from": "the Materials Project"}, {"formula": "Pb2P2O7", "space_group": "P-1", "share_of_atoms": 0.306, "formation_energy_eV_per_atom": -2.141, "structure_is_from": "the Materials Project"}, {"formula": "Pb2V2O7", "space_group": "P2_1/c", "share_of_atoms": 0.306, "formation_energy_eV_per_atom": -2.194, "structure_is_from": "the Materials Project"}], "energy_above_that_mixture_meV_per_atom": -16}, "measured": ["Measured at an unlisted temperature: a = 5.502 Å, b = 9.896 Å, c = 8.509 Å and β = 90.47° (Borel et al., Journal of Solid State Chemistry 149, 149, 2000; COD 1520864). The relaxed volume is 0.6% larger. In the measured cell, the relaxed fractional coordinates put every atom within 0.09 Å of its measured place.", "Measured: volume 12.87 Å³/atom (diffraction)."], "structure": {"cell": {"a": 5.578, "b": 9.857, "c": 8.477, "beta": 90.94}, "sites": [["Pb", "4e", 0.1277, 0.1862, 0.4272], ["V", "4e", 0.341, 0.5886, 0.4112], ["P", "4e", 0.341, 0.6091, 0.7867], ["O", "4e", 0.0855, 0.6335, 0.3308], ["O", "4e", 0.1247, 0.5748, 0.8874], ["O", "4e", 0.2599, 0.6607, 0.6201], ["O", "4e", 0.3138, 0.0721, 0.9726], ["O", "4e", 0.4823, 0.0267, 0.2722], ["O", "4e", 0.5004, 0.7197, 0.8623]], "relaxed_in": "r²SCAN", "before_relaxation": {"source": "a measured one from the Crystallography Open Database", "space_group": "P2_1/c", "cell": {"a": 5.502, "b": 9.896, "c": 8.509, "beta": 90.47}, "sites": [["Pb", "4e", 0.1421, 0.1823, 0.4281], ["V", "4e", 0.3366, 0.5884, 0.4117], ["P", "4e", 0.3374, 0.6111, 0.7854], ["O", "4e", 0.081, 0.6297, 0.331], ["O", "4e", 0.118, 0.5774, 0.885], ["O", "4e", 0.256, 0.6639, 0.621], ["O", "4e", 0.308, 0.0709, 0.975], ["O", "4e", 0.481, 0.0246, 0.2734], ["O", "4e", 0.499, 0.7196, 0.862]]}}, "notes_on_the_results": {"notes": ["Through its 8 O, Pb shares edges with 1 Pb, 2 V and 1 P, and corners with 2 Pb, 3 V and 3 P. Through its 6 O, V shares edges with 2 Pb and 1 V, and corners with 3 Pb and 3 P. Through its 4 O, P shares an edge with 1 Pb, and corners with 3 Pb and 3 V.", "Another structure of this formula, in space group Pnma, lies 4 meV per atom above the crystal, which counts as a tie, and its volume is about 6% larger.", "The relaxed crystal is itself among the listed phases, one from the Materials Project, and the Materials Project or the COD lists a sample in its space group.", "No moments survive from a start with parallel spins.", "The band gap is indirect, from a point near k = (0.17, 0, 0.34) to a point near k = (0.26, 0, −0.2). The least direct gap lies at a point near k = (0.17, 0, 0.34). Here k is in the reciprocal axes of the conventional cell."]}, "run_times": {"relaxation_and_ground_state": ["The learned potential PET-OMat, first guess at the structure, which DFT may not use (36 atoms): 20 s on 4 vCPUs (AMD EPYC).", "r²SCAN single point (36 atoms, 24 k-points, spin-polarised): 13 s on 16 vCPUs (AMD EPYC).", "r²SCAN single point (36 atoms, 12 k-points): 15 s on 4 vCPUs (AMD EPYC).", "r²SCAN relaxation, 3 runs (36 atoms): from 18 s (24 k-points, 8 steps) to 23 s (90 k-points, 2 steps) on 16 vCPUs (AMD EPYC), summing to 61 s.", "r²SCAN single point with band energies, 3 runs (36 atoms, 24 k-points): from 13 s (bands at 20 k-points) to 21 s (bands at 77 k-points) on 16 vCPUs (AMD EPYC), summing to 48 s.", "r²SCAN+SOC single point with band energies (36 atoms, 12 k-points, bands at 15 k-points): 25 s on 16 vCPUs (AMD EPYC).", "Together these used 42 vCPU-minutes."]}}